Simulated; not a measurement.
{"formula": "PbTcCl6", "space_group": "C2/m", "property": "Bader charges", "method": {"name": "r²SCAN+rVV10, with Bader's analysis of the density", "program": "our DFT code", "known_error": "In our tests on over 100 crystals, our DFT code's and VASP's mean charges of an element differed by 0.01 e in the median, and by about 0.3 e at most, in perchlorates, where our DFT code's match a calculation with all the electrons."}, "notes": ["A Bader charge is not an oxidation state: in a salt it's usually smaller, and in an alloy it also counts how the atoms share the space.", "Our own script averages the atoms' charges, and gives any maximum of the density on a bond between two like atoms of a non-metal or metalloid to those atoms.", "The values leave out spin–orbit coupling.", "The remaining notes are on the crystal's structure and ground state.", "Without a U, the gap in r²SCAN+rVV10 of a compound with moments on an open d shell can be several times too narrow.", "r²SCAN+rVV10 can choose the wrong magnetic order, or give one to a crystal that really has none."], "values": {"mean_charges_e": {"Pb": 1.38, "Tc": 1.71, "Cl": -0.52}, "mean_basin_volumes_Å3": {"Pb": 25.6, "Tc": 12.3, "Cl": 29.2}}, "structure": {"cell": {"a": 7.887, "b": 9.045, "c": 7.314, "beta": 120.19}, "sites": [["Pb", "2a", 0, 0, 0], ["Tc", "2c", 0, 0, 0.5], ["Cl", "4i", 0.2775, 0, 0.4608], ["Cl", "8j", 0.1389, 0.182, 0.7675]], "relaxed_in": "r²SCAN+rVV10", "starting_structure": "a calculated one from the Alexandria database"}, "ground_state": {"method": "r²SCAN+rVV10", "program": "our DFT code", "energy_above_hull_meV_per_atom": 46, "magnetic_order": "antiferromagnetic"}, "notes_on_the_results": {"notes": ["The basins leave out 5% of the cell, where the density is under 0.001 electrons per bohr³."]}, "run_times": {"this_property": ["Our DFT code, r²SCAN+rVV10 single point with Bader charges (16 atoms, 90 k-points, spin-polarised): 24 s on 16 vCPUs (Intel Xeon)."]}}